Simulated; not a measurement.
{"formula": "Ta5Ge3", "space_group": "I4/mcm", "property": "Raman spectrum", "method": {"name": "harmonic modes at Γ, from force constants by perturbation theory in r²SCAN", "program": "The DFT code, with our own scripts for the modes and their symmetries", "known_error": "In our tests on 8 metals, half of 23 measured Raman lines were met within 2.1%, but three were 13 to 15% off."}, "notes": ["Only a few kinds of bond are examined in naming a mode's motion, so it may also stretch others.", "The lines' areas aren't calculated.", "The k-points can move a metal's low modes far: in our tests a denser mesh raised one by half in one metal, and made a large imaginary one real in another.", "The values leave out spin–orbit coupling."], "caution": "Some of these results are doubtful; see the notes after them.", "values": {"lines_allowed_by_symmetry": 13, "strongest_line_cm-1": null, "strongest_line_percent_of_area": null, "strongest_line_efficiency_1e-9_per_cm_per_sr": null, "total_efficiency_1e-9_per_cm_per_sr": null, "lines": [{"frequency_cm-1": 91, "symmetry": "Eg", "kinetic_energy_and_motion": "Ta 88%"}, {"frequency_cm-1": 112, "symmetry": "Eg", "kinetic_energy_and_motion": "Ta 94%"}, {"frequency_cm-1": 122, "symmetry": "A1g", "kinetic_energy_and_motion": "Ta 94%"}, {"frequency_cm-1": 125, "symmetry": "B2g", "kinetic_energy_and_motion": "Ta 95%"}, {"frequency_cm-1": 139, "symmetry": "B1g", "kinetic_energy_and_motion": "Ta 97%"}, {"frequency_cm-1": 154, "symmetry": "B2g", "kinetic_energy_and_motion": "Ta 97%"}, {"frequency_cm-1": 156, "symmetry": "A1g", "kinetic_energy_and_motion": "Ta 98%"}, {"frequency_cm-1": 158, "symmetry": "Eg", "kinetic_energy_and_motion": "Ta 87%"}, {"frequency_cm-1": 225, "symmetry": "Eg", "kinetic_energy_and_motion": "Ge 88%; stretches Ta–Ge"}, {"frequency_cm-1": 238, "symmetry": "Eg", "kinetic_energy_and_motion": "Ge 82%, Ta 18%; stretches Ta–Ge"}, {"frequency_cm-1": 252, "symmetry": "B1g", "kinetic_energy_and_motion": "Ge 97%; stretches Ta–Ge"}, {"frequency_cm-1": 280, "symmetry": "A1g", "kinetic_energy_and_motion": "Ge 92%; stretches Ta–Ge"}, {"frequency_cm-1": 290, "symmetry": "B2g", "kinetic_energy_and_motion": "Ge 92%; stretches Ta–Ge"}], "optical_modes_by_where_symmetry_allows_them": {"Raman": "3A1g + 2B1g + 3B2g + 5Eg", "infrared": "4A2u + 7Eu", "neither Raman nor infrared": "2A1u + 3A2g + 3B1u + B2u"}}, "structure": {"cell": {"a": 6.627, "c": 12.023}, "sites": [["Ta", "4c", 0, 0, 0], ["Ta", "16l", 0.1608, 0.6608, 0.1539], ["Ge", "4a", 0, 0, 0.25], ["Ge", "8h", 0.364, 0.864, 0]], "relaxed_in": "r²SCAN", "starting_structure": "a calculated one from the Materials Project"}, "ground_state": {"method": "r²SCAN", "program": "dft", "energy_above_hull_meV_per_atom": 0, "magnetic_order": "none"}, "notes_on_the_results": {"notes": ["In r²SCAN the crystal has no gap, so any laser would be in resonance.", "A separate calculation of its harmonic spectrum, by frozen waves, found no imaginary mode at its own wavevectors."]}, "run_times": {"this_property": ["r²SCAN DFPT Γ-point phonons with their ground state (16 atoms, 392 k-points): 29 min on 16 vCPUs (AMD EPYC)."]}}